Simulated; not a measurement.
{"formula": "MnRh6Ga", "space_group": "P4/mmm", "property": "magnetic moments under pressure", "method": {"name": "r²SCAN, from cells of slightly less and more volume with the shape and atoms relaxed, at 0 K", "program": "dft", "known_error": "In our tests of r²SCAN on three strongly magnetic metals, the net moment's fall with pressure was within 12% of the measured one in two of them, but three times too small in YFe₂, and in 29 crystals whose d ln m/d ln V was 1 or more, another meta-GGA found no magnetic order in half, and typically differed by a factor of two in the rest."}, "notes": ["The remaining notes are on the crystal's structure and ground state.", "r²SCAN can give a metal moments that are too large, or that the real one lacks, and can choose the wrong order."], "values": {"log_moment_slope_with_log_volume": 0.87, "hydrostatic_bulk_modulus_GPa": 230}, "structure": {"cell": {"a": 5.378, "c": 3.79}, "sites": [["Mn", "1a", 0, 0, 0], ["Rh", "2f", 0, 0.5, 0], ["Rh", "4k", 0.2495, 0.2495, 0.5], ["Ga", "1c", 0.5, 0.5, 0]], "relaxed_in": "r²SCAN", "starting_structure": "a calculated one from the Alexandria database"}, "ground_state": {"method": "r²SCAN", "program": "dft", "energy_above_hull_meV_per_atom": 73, "magnetic_order": "antiferromagnetic"}, "notes_on_the_results": {"notes": ["With 2% less and more volume (steps of 0.02 in ln V), and the shape and atoms relaxed, in the same magnetic order, the pressure changes by +4.83 and −4.37 GPa, which is a bulk modulus of 230 GPa. Each 1% of volume changes a by 0.33% and c by 0.33%.", "The integral of the spin density's size, which is 0.57 μB per atom, changes by −1.78% when squeezed and by +1.70% when stretched, so d ln m/d ln V is 0.87."]}, "run_times": {"this_property": ["r²SCAN relaxation in a fixed cell, 5 runs (16 atoms, 400 k-points, spin-polarised): from 20 s (2 steps) to 58 s (3 steps) on 16 vCPUs (Intel Xeon), summing to 3.1 min."]}}